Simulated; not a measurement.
{"formula": "CaY3Ni8", "space_group": "R3m", "property": "relaxed structure and formation energy", "method": {"name": "r²SCAN", "program": "dft", "known_error": "On alloys and other crystals with few anions or none in our tests, it missed measured formation enthalpies by 0.05 eV per atom and volumes by 1.5% on average. Its competing phases and elements may have used any of our builds. Put on one zero, their energies agreed within 0.13 meV per atom in nine of ten, but about one magnetic run in fifty ended in another state."}, "notes": ["A learned potential took the relaxation's first steps, and DFT finished it. No distortion of lower symmetry was looked for, except any that an order of spins or orbitals brings, so the crystal may be unstable against one.", "The hull is built from a list of measured and predicted phases of these elements, in the same method. Most of those were relaxed by a learned potential and then loosely by DFT, which in a few left the potential's cell as it was.", "In our tests the cohesive energies of 22 transition metals missed by 0.4 eV per atom on average, and a compound carries its elements' errors in proportion.", "The states at the Fermi level are averaged over about 0.1 eV.", "A label such as Y1 counts that element's sites, in the structure's order.", "The formation energy is relative to fcc Ca, hcp Y (ferromagnetic in r²SCAN, unlike the real metal; the moments lower that metal by about 40 meV per Y atom) and ferromagnetic fcc Ni.", "Our list of phases has no other structure of this formula, so none was compared."], "structure": {"cell": {"a": 5.034, "c": 24.646}, "sites": [["Ca", "3a", 0, 0, 0], ["Y", "3a", 0, 0, 0.124], ["Y", "3a", 0, 0, 0.5024], ["Y", "3a", 0, 0, 0.6285], ["Ni", "3a", 0, 0, 0.3139], ["Ni", "3a", 0, 0, 0.8137], ["Ni", "9b", 0.1653, 0.8347, 0.398], ["Ni", "9b", 0.1679, 0.8321, 0.8962]], "relaxed_in": "r²SCAN", "before_relaxation": {"source": "a calculated one from the Alexandria database", "space_group": "R3m", "cell": {"a": 5.083, "c": 24.918}, "sites": [["Ca", "3a", 0, 0, 0], ["Y", "3a", 0, 0, 0.124], ["Y", "3a", 0, 0, 0.5021], ["Y", "3a", 0, 0, 0.6283], ["Ni", "3a", 0, 0, 0.3138], ["Ni", "3a", 0, 0, 0.8137], ["Ni", "9b", 0.1655, 0.8345, 0.3979], ["Ni", "9b", 0.1679, 0.8321, 0.8961]]}}, "values": {"formation_energy_eV_per_atom": -0.308, "energy_above_hull_meV_per_atom": 18, "cohesive_energy_eV_per_atom": 4.61, "band_gap_eV": 0.0, "states_at_fermi_level_per_eV_per_atom": 0.65, "unenhanced_sommerfeld_coefficient_mJ_per_K2_per_mol_of_atoms": 1.54, "density_g_per_cm3": 7.15, "volume_Å3_per_atom": 15.02, "magnetic_order": "none", "dimensions_of_bonding": 3, "is_polar": true, "nearest_neighbours_Å": {"Ni–Ni": 2.5, "Y–Ni": 2.91, "Ca–Ni": 2.95}, "neighbours": {"Ca": "12 Ni (6 at 2.95 and 6 at 2.98 Å) and 4 Y (3 at 3.05 and 1 at 3.06 Å)", "Y1": "12 Ni (6 at 2.91, 3 at 2.96 and 3 at 2.97 Å), 1 Ca at 3.06 Å and 3 Y at 3.11 Å", "Y2": "12 Ni (6 at 2.92, 3 at 2.95 and 3 at 2.96 Å) and 4 Y at 3.11 Å", "Y3": "12 Ni (3 at 2.93, 3 at 2.94 and 6 at 2.99 Å), 3 Ca at 3.05 Å and 1 Y at 3.11 Å", "Ni1": "6 Ni (3 at 2.52 and 3 at 2.53 Å), 3 Y at 2.94 Å and 3 Ca at 2.95 Å [icosahedron]", "Ni2": "6 Ni at 2.50 Å and 6 Y at 2.96 Å [icosahedron]", "Ni3": "6 Ni (3 at 2.50, 1 at 2.52 and 2 at 2.54 Å), 4 Y (2 at 2.91, 1 at 2.93 and 1 at 2.95 Å) and 2 Ca at 2.98 Å [icosahedron]", "Ni4": "6 Ni (3 at 2.50 and 3 at 2.53 Å), 5 Y (2 at 2.92, 1 at 2.97 and 2 at 2.99 Å) and 1 Ca at 2.95 Å [icosahedron]"}, "lowest_mixture_of_other_formulas": [{"formula": "YNi3", "space_group": "R-3m", "share_of_atoms": 0.615, "formation_energy_eV_per_atom": -0.349, "structure_is_from": "the Materials Project"}, {"formula": "Y15Ni32", "space_group": "F-43m", "share_of_atoms": 0.301, "formation_energy_eV_per_atom": -0.371, "structure_is_from": "the Materials Project"}, {"formula": "Ca", "share_of_atoms": 0.083}], "energy_above_that_mixture_meV_per_atom": 18}, "notes_on_the_results": {"notes": ["The relaxed crystal is itself among the listed phases, one from Alexandria.", "No lower state came from starting with parallel spins."]}, "run_times": {"relaxation_and_ground_state": ["The learned potential PET-OMat, first guess at the structure, which DFT may not use (12 atoms): 11 s on 4 vCPUs (AMD EPYC).", "r²SCAN single point, 5 runs (12 atoms): from 15 s (196 k-points, light settings) to 34 s (196 k-points, spin-polarised, light settings) on 4 vCPUs, summing to 2.2 min.", "r²SCAN relaxation (12 atoms, 256 k-points, 5 steps): 12 s on 16 vCPUs (AMD EPYC).", "r²SCAN single point with band energies (12 atoms, 256 k-points, bands at 150 k-points): 13 s on 16 vCPUs (AMD EPYC).", "Together these used 16 vCPU-minutes."]}}